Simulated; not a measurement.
{"formula": "TbDyCl3", "space_group": "C2/m", "property": "refractive index and optical absorption", "method": {"name": "r²SCAN+rVV10 by independent particles, moved to HSE06's gap, without excitons, local fields, phonons or spin–orbit coupling", "program": "our DFT code", "known_error": "We have no test with 4f electrons held in the core, and in our tests on 54 other crystals with direct gaps over 1.2 eV, it missed the refractive index measured below the gap by 3% on average."}, "notes": ["The 4f electrons of Tb and Dy are held in the core, so every transition from or to them is missing, and the real crystal can absorb light below these onsets.", "The onsets share the error of HSE06's gap. In our tests on six semiconductors with 4f electrons in the core, HSE06's gap was narrower than the measured one, mostly an edge of absorption, by 0.35 eV on average and by up to 0.6.", "Coordinates of k are in the reciprocal axes of the conventional cell.", "The remaining notes are on the crystal's structure and ground state.", "Tb and Dy are calculated as trivalent, with their 4f electrons held in the core, so those moments and levels are left out. Their PAW files are pslibrary's, regenerated with an added f projector that was set by agreement with VASP."], "caution": "The crystal's structure or ground state is in some doubt; see the notes after the results.", "values": {"refractive_index_at_long_wavelengths": 2.69, "electronic_permittivity": 7.27, "refractive_index_at_589_nm": 2.83, "refractive_index_at_589_nm_by_polarisation": {"at 8° from a": 1.95, "nearly perpendicular to the ab plane": 2.64, "along b": 3.9}, "birefringence_at_long_wavelengths": 0.185, "birefringence_at_589_nm": 1.947, "abbe_number": null, "onset_of_direct_absorption_at_1_per_μm_eV": 1.38, "onset_above_band_gap_eV": 0.13, "onset_of_direct_absorption_at_10_per_μm_eV": 1.54, "direct_absorption_at_589_nm_per_μm": 25, "efficiency_of_an_ideal_solar_cell_0.5_μm_thick_by_direct_absorption_percent": 29.5}, "structure": {"cell": {"a": 14.978, "b": 3.816, "c": 10.048, "beta": 117.7}, "sites": [["Tb", "4i", 0.1376, 0, 0.2929], ["Dy", "4i", 0.4108, 0, 0.0517], ["Cl", "4i", 0.0499, 0, 0.7331], ["Cl", "4i", 0.23, 0, 0.117], ["Cl", "4i", 0.3429, 0, 0.4884]], "relaxed_in": "r²SCAN+rVV10", "starting_structure": "a calculated one from the Alexandria database"}, "ground_state": {"method": "r²SCAN+rVV10", "program": "our DFT code", "energy_above_hull_meV_per_atom": 0, "magnetic_order_without_4f_moments": "none"}, "notes_on_the_results": {"notes": ["Every transition is moved up by 0.41 eV, which makes the least direct gap 1.36 eV, as in HSE06. The band gap in HSE06 is 1.25 eV, and without phonons nothing is absorbed between the two.", "The transition across r²SCAN+rVV10's least direct gap, at a point near k = (0, 0.35, 0), is weak: its Kane energy 2|p|²/m is 0.06 eV, as a mean over polarisations. The first transition at that point whose mean Kane energy is 1 eV or more lies 2.97 eV higher.", "Some polarisation reaches 1 per μm at 1.36 eV, and at 1.46 eV all of them do, a spread of 0.11 eV. The first polarisation lies at 5° from a and the last nearly perpendicular to the ab plane, 80° apart.", "Up to 8 eV, the mean ε₂, smoothed by 0.1 eV, has 5 peaks, of which the lowest in energy and the most prominent are 7.7 at 1.7 eV, 6.8 at 2.1 eV, 6.3 at 2.5 eV and 3.0 at 5.5 eV.", "Light of 589 nm lies above the direct gap, so the index there is the real part of a complex one, which we haven't tested and which can change fast with the wavelength. The mean index doesn't rise from 656 nm to 486, where it is 2.53 and 2.37, so it has no Abbe number.", "The mean indices, the absorption, its onsets and the efficiency are from n and k averaged over the three principal polarisations, whose permittivities are the eigenvalues of the complex tensor. The electronic permittivity is the mean of those eigenvalues in the static limit, and so needn't be the mean index squared. At 589 nm the three polarisations have indices of 1.95, 2.63 and 3.90, and coefficients 4πk/λ of 15, 14 and 46 per μm. The onsets that are given for single polarisations are for linear ones, which needn't be these. Where the polarisations differ much, a real film or powder can be far from their mean, depending on its grains' size and orientation.", "Sunlight (AM1.5G) offers 37.7 mA/cm² above the band gap of 1.25 eV, of which a film 500 nm thick on a mirror, with no reflection at its front, absorbs 33.7 by direct transitions. With only the radiative loss of a perfect absorber with that gap, a film's efficiency would be 29.5%.", "The remaining notes are on the crystal's structure and ground state.", "The crystal's strongest bonds, judged by their lengths, formed layers before its relaxation, and now form a three-dimensional network.", "Dy is really divalent in salts such as its diiodide, but is held trivalent here. This crystal's salt-forming anions can't take three electrons from each Dy, so it may really hold Dy²⁺, with another gap, volume and energy, or lie above a mixture that does."]}, "run_times": {"this_property": ["Our DFT code, HSE06 single point with band energies (10 atoms, 81 k-points, bands at 9 k-points): 7.2 min on 16 vCPUs (Intel Xeon).", "Our DFT code, r²SCAN+rVV10 single point with independent-particle optics (10 atoms, 144 k-points, 110 bands, k·p interpolation between the k-points): 1.9 min on 4 vCPUs (Intel Xeon).", "Our DFT code, r²SCAN+rVV10 single point with independent-particle optics (10 atoms, 144 k-points, 1 k-point for the optics, 36 empty bands): 82 s on 4 vCPUs (Intel Xeon).", "Together these used 2.1 vCPU-hours."]}}